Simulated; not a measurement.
{"formula": "SnN2F2", "space_group": "Cm", "property": "spin–orbit splittings at the band edges", "method": {"name": "r²SCAN with spin–orbit coupling", "program": "dft", "known_error": "In our tests on 11 semiconductors with no atom heavier than tellurium, r²SCAN's split-off energies were typically 5% under the measured ones (in Carrier and Wei, arXiv:cond-mat/0403409), while its gaps are usually too narrow, and its spin splittings have had only one test against measurement (Sakano et al., arXiv:1205.3005)."}, "notes": ["The bands, and so the gap, were made self-consistent with spin–orbit coupling, with no atom moved.", "Coordinates of k are in the reciprocal axes of the conventional cell.", "The remaining notes are on the crystal's structure and ground state.", "The gap in r²SCAN+rVV10 is typically 20 to 30% too narrow, by our tests."], "structure": {"cell": {"a": 7.47, "b": 3.851, "c": 7.587, "beta": 118.95}, "sites": [["Sn", "2a", 0, 0, 0], ["N", "2a", 0.0167, 0, 0.5605], ["N", "2a", 0.0981, 0, 0.4734], ["F", "2a", 0.3113, 0, 0.1459], ["F", "2a", 0.5353, 0, 0.8732]], "relaxed_in": "r²SCAN+rVV10", "starting_structure": "a calculated one from the Alexandria database"}, "values": {"r²SCAN_gap_without_the_coupling_eV": 3.23, "r²SCAN_gap_with_the_coupling_eV": 3.2, "valence_top_at": "near k = (0, 0.67, 0.02)", "conduction_bottom_at": "zone-boundary point k = (0, 0, 0.5)", "valence_spin_splitting_meV": 13, "conduction_spin_splitting_meV": 0, "conduction_spin_splitting_coefficient_α_eV_Å": 0.1}, "ground_state": {"method": "r²SCAN+rVV10", "program": "dft", "energy_above_hull_meV_per_atom": 145, "magnetic_order": "none"}, "notes_on_the_results": {"notes": ["Without the coupling, neither edge is a threefold level that lies clear of the other bands, so no split-off energy is given.", "Spins at the valence edge: the band's two branches lie 13 meV apart, with their spins along [2 0 3]. The edge is a valley away from the k-points at which time reversal makes them meet, so it has no linear coefficient. Of such points the band comes nearest to the edge at the zone-boundary point k = (0.5, 0.5, 0), 219 meV lower, near which its branches part by 2αk, with α of 0.06 eV Å roughly along [1 3 0] and next to nothing across it.", "Spins at the conduction edge: the band's two branches lie within 1 meV of each other. Near the zone-boundary point k = (0, 0, 0.5) they part by 2αk, with a linear coefficient α of 0.10 eV Å along [0 1 0], under 0.05 roughly along [2 0 1], and next to nothing at right angles to both. The spins turn the opposite way to k as k goes round the point, in Dresselhaus's pattern. Their component along any one axis makes up at most 81% of their squared length, with each direction of k weighted by its splitting squared. Rashba's pattern makes up 14% of the spins' squared length, with the same weights.", "The remaining notes are on the crystal's structure and ground state.", "The crystal's relaxation began in space group P1 with 5 atoms in the primitive cell, and ended within 0.03 Å of the higher symmetry of space group Cm."]}, "run_times": {"this_property": ["r²SCAN single point, 2 runs (5 atoms): 8 s (108 k-points) and 22 s (450 k-points) on 4 vCPUs (AMD EPYC).", "r²SCAN single point with band energies, 3 runs (5 atoms, 108 k-points): from 10 s (bands at 75 k-points) to 12 s (bands at 111 k-points) on 4 vCPUs (AMD EPYC), summing to 34 s.", "r²SCAN+SOC single point with band energies (5 atoms, 108 k-points, with a search for the band edges over many further k-points): 14 s on 16 vCPUs (AMD EPYC).", "Together these used 8.0 vCPU-minutes."]}}